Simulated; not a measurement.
{"formula": "Nb5Cu4Ge4", "space_group": "I4/m", "property": "optical response and colour of a metal", "method": {"name": "r²SCAN", "program": "dft", "known_error": "In our tests on 21 metals, its reflectance near 633 nm missed the measured one by 4 percentage points in the median, but by 19 to 28 in copper, TiN and AuAl₂, and in an earlier test by 38 in VN."}, "notes": ["The spectrum is that of independent particles, without local fields or spin–orbit coupling. The free electrons' damping isn't calculated, but taken as 0.1 eV. The transitions between bands are smeared by 0.1 eV, and their lifetimes, which would smooth peaks and dips, are left out.", "A reflectance is a flat surface's at normal incidence, and the colour is that of its mirror reflection in daylight. They and ε are means over polarisations. The film is free-standing and has that mean ε, and the sunlight is AM1.5G. The sphere is far smaller than the wavelength, and a value for a range is a mean over photon energy.", "r²SCAN puts the filled d bands of Cu too high, so any transitions from them begin too low, in a true metal by some tenths of an eV.", "The lowest plasmon is taken as the first energy at which ε₁ rises through zero with an ε₂ under 2, or under 5 if that zero is sharp. The strongest peak of energy loss can lie far higher. Over 8 eV ε₁ often grazes zero, so the plasmon can be many eV wide, and another zero could have counted. Its energy hasn't been tested against measurement."], "values": {"unscreened_plasma_energy_of_free_electrons_eV": 2.47, "least_unscreened_plasma_energy_over_polarisations_eV": 2.18, "polarisation_of_plasmon_and_onset": "along c", "lowest_plasmon_eV": 19.09, "interband_onset_eV": null, "reflectance_percent": {"450 nm": 47, "550 nm": 49, "633 nm": 51, "650 nm": 52}, "permittivity_at_633_nm": {"ε1": 3.8, "ε2": 20}, "interband_ε2": {"0.5 eV": 52, "0.75 eV": 44, "1 eV": 35, "1.25 eV": 37, "1.5 eV": 27, "2 eV": 20, "3 eV": 17, "5 eV": 11}, "colour_CIELAB": {"L*": 76, "a*": 1, "b*": 2, "C*": 2}, "sunlight_absorbed_by_an_opaque_piece_percent": 45, "daylight_through_a_10_nm_film_percent": 24, "width_of_hyperbolic_range_eV": 0.0, "absorption_of_a_small_sphere_in_water_um2_per_um3": {"400 to 700 nm": 12, "700 to 1350 nm": 4.5}, "mean_interband_ε2_from_800_to_2500_nm": 38}, "structure": {"cell": {"a": 10.318, "c": 3.662}, "sites": [["Nb", "2a", 0, 0, 0], ["Nb", "8h", 0.3047, 0.372, 0], ["Cu", "8h", 0.1009, 0.5792, 0], ["Ge", "8h", 0.0605, 0.2527, 0]], "relaxed_in": "r²SCAN", "starting_structure": "a guess, made by putting other elements into another crystal's structure, and relaxing or resizing it with learned potentials"}, "ground_state": {"method": "r²SCAN", "program": "dft", "energy_above_hull_meV_per_atom": 0, "magnetic_order": "none"}, "notes_on_the_results": {"notes": ["The free electrons' plasma energy is 2.47 eV (2.2 across c and 3.0 along c). The plasmon is given for light polarised along c, where the crystal conducts best. That polarisation's ε₁ first rises through zero at 0.46 eV, but with an ε₂ of 39 that is too damped to count as a plasmon. The lowest zero that is sharp, or has little loss, is the plasmon at 19.09 eV.", "For light polarised along c, the ε₂ of the transitions between bands is already over 1 at 0.3 eV, the lowest energy that is looked at, so no onset is given. A clear window, in which it stays under 1 just above the plasmon, is looked for only where the plasmon lies under 5 eV.", "The absorption of a small sphere of it in water has no strong, clear peak between 0.5 and 5 eV, but rises to 42 μm² per μm³ by 5 eV. The sphere's plasmon needs ε₁ near −3.5 and a small ε₂.", "From 5.04 eV to 5.30 eV, ε₁ is negative for one polarisation and positive for another, and that is the widest of several such stretches. But to count as hyperbolic it has to be larger in size than ε₂ in both, and no such range is 0.05 eV wide. Within that stretch it comes nearest at 5.22 eV, where ε is 0.47 + 11i across c and −0.48 + 11i along c."]}, "run_times": {"this_property": ["r²SCAN single point with independent-particle optics (13 atoms, 324 k-points, 162-point k-mesh for the optics, 184 bands, k·p interpolation between the k-points): 99 s on 4 vCPUs (AMD EPYC)."]}}